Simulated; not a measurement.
{"formula": "La6As3P2O", "space_group": "C2/m", "property": "Bader charges", "method": {"name": "r²SCAN+rVV10, with Bader's analysis of the density", "program": "our DFT code", "known_error": "In our tests on over 100 crystals, our DFT code's and VASP's mean charges of an element differed by 0.01 e in the median, and by about 0.3 e at most, in perchlorates, where our DFT code's match a calculation with all the electrons."}, "notes": ["A Bader charge is not an oxidation state: in a salt it's usually smaller, and in an alloy it also counts how the atoms share the space.", "Our own script averages the atoms' charges, and gives any maximum of the density on a bond between two like atoms of a non-metal or metalloid to those atoms.", "Electrons between the atoms, as in an electride, count as an atom's unless the density has a maximum there."], "values": {"mean_charges_e": {"La": 1.66, "As": -1.67, "P": -1.75, "O": -1.47}, "mean_basin_volumes_Å3": {"La": 22.7, "As": 33.8, "P": 31.6, "O": 19.3}}, "structure": {"cell": {"a": 18.372, "b": 4.238, "c": 8.455, "beta": 103.48}, "sites": [["La", "4i", 0.1571, 0, 0.5818], ["La", "4i", 0.1684, 0, 0.0821], ["La", "4i", 0.4997, 0, 0.7348], ["As", "2a", 0, 0, 0], ["As", "4i", 0.3318, 0, 0.6632], ["P", "4i", 0.3369, 0, 0.1711], ["O", "2c", 0, 0, 0.5]], "relaxed_in": "r²SCAN+rVV10", "starting_structure": "a calculated one from the Alexandria database"}, "ground_state": {"method": "r²SCAN+rVV10", "program": "our DFT code", "energy_above_hull_meV_per_atom": 84, "magnetic_order": "none"}, "run_times": {"this_property": ["Our DFT code, r²SCAN+rVV10 single point with Bader charges (12 atoms, 288 k-points): 29 s on 16 vCPUs (Intel Xeon)."]}}